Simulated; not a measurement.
{"formula": "NbSe3", "space_group": "Cmcm", "property": "electric field gradients and quadrupole couplings", "method": {"name": "r²SCAN+rVV10", "program": "dft", "known_error": "In our tests on 74 crystals, 83 quadrupole couplings of various elements lay typically 10% from the measured ones, and within 25% four times in five, though small ones can be far off."}, "notes": ["The gradients are for atoms at rest. Vzz is the tensor's principal value of largest size. A coupling is the size of eQVzz/h, for the isotope's tabulated quadrupole moment Q (Stone, IAEA, INDC(NDS)-0833, 2021). A site's number counts its element's sites in the structure's order."], "caution": "Some of these results are doubtful; see the notes after them.", "structure": {"cell": {"a": 5.287, "b": 18.77, "c": 3.48}, "sites": [["Nb", "4c", 0, 0.1679, 0.25], ["Se", "4c", 0, 0.7257, 0.25], ["Se", "8g", 0.2415, 0.9136, 0.25]], "relaxed_in": "r²SCAN+rVV10", "starting_structure": "a calculated one from the Alexandria database"}, "values": {"sites": {"Nb": {"Vzz_1e21_V_per_m2": 5.88, "asymmetry": 0.19, "Vzz_axis": "along a", "isotope": "93Nb", "quadrupole_coupling_size_MHz": 45.5, "highest_NQR_line_MHz": 7.56}, "Se1": {"Vzz_1e21_V_per_m2": 6.11, "asymmetry": 0.53}, "Se2": {"Vzz_1e21_V_per_m2": 26.4, "asymmetry": 0.19}}}, "ground_state": {"method": "r²SCAN+rVV10", "program": "dft", "energy_above_hull_meV_per_atom": 33, "magnetic_order": "none"}, "notes_on_the_results": {"notes": ["By Löwdin's projections, Nb's d orbitals hold 4.02 electrons, and dxy + dx²−y² − (dxz + dyz)/2 − dz² is +0.12, with z along the axis of Vzz. These counts move charge from anions to cations, so they compare only between sites with like neighbours, and to about 0.03 electron. A positive imbalance makes Vzz more positive, but uneven p orbitals, which aren't counted, often outweigh it.", "At Se1 and Se2, a coarser mesh of k-points may change the gradient by up to a quarter, or by 0.04 × 10²¹ V/m² where it is small.", "The remaining notes are on the crystal's structure and ground state.", "The crystal lies 33 meV per atom above another structure of this formula, a measured one (COD 1009037) in space group P2_1/m."]}, "run_times": {"this_property": ["r²SCAN+rVV10 single point with electric field gradients, 2 runs (8 atoms): 14 s (1,056 k-points) and 22 s (2,448 k-points) on 16 vCPUs (AMD EPYC).", "r²SCAN+rVV10 single point (8 atoms, 528 k-points): 14 s on 16 vCPUs (AMD EPYC).", "Together these used 13 vCPU-minutes."]}}